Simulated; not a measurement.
{"subject": "Diffusion of one Ag adatom at a close-packed step of Cu(100)", "series": ["Adatoms at a close-packed step of Cu(100), in which the adatom changes", "Ag adatoms at a close-packed step of metals' fcc (100) faces, in which the substrate's metal changes"], "substrate": "The cell has Cu₈₀ and one adatom, in 10.07 × 11.54 Å at 84°, and is 22.9 Å high. It was cut from the fcc crystal (a = 3.561 Å in r²SCAN+rVV10), with close-packed rows along x, and its lowest 40 atoms are held. The slab is the vicinal (9 1 1) face, whose straight steps have no kinks and lie only four or five rows apart. The clean slab was relaxed in each semilocal method, also from one random shake, which found nothing lower by over 0.02 eV. No other reconstruction was tried, whatever the real face does.", "method": {"r²SCAN+rVV10": "Plane-wave PAW in the DFT code, with a cutoff of 450 eV (the middle of a smooth one), 3 × 3 k-points centred on Γ, Gaussian smearing of 0.15 eV extrapolated to zero, and a dipole correction. Sites and saddles were run without spin, unless a test of each found a lower magnetic state. Each site and saddle is converged to 0.03 eV/Å on DFT's own forces, and each saddle's DFT curvature along its path is negative or nearly zero, unless a doubt says otherwise. Forces had an SCF tolerance of 1e-6 eV an atom, which is looser than the default. Each energy had the default, and the program's search for lower electronic states.", "PBEsol": "Converged in the same way at its own lattice constant (+0.1%), with a cutoff of 420 eV. Its points began at r²SCAN+rVV10's, and it had no search of its own for other sites or paths.", "RPBE": "Converged in the same way at its own lattice constant (+3.2%), with a cutoff of 420 eV. Its points began at r²SCAN+rVV10's, and it had no search of its own for other sites or paths.", "search": "The learned potential PET-MAD-S v1.6.0, corrected to this case's 21 r²SCAN+rVV10 points, proposed the structures. From 19 unlike places it found 4 sites and traced 6 paths between sites, and 1 exchange with one surface atom, of which DFT followed the lowest if it came within about 0.6 eV of the hops. Every energy here is DFT's, but which sites a saddle joins, and the stability of each point in other directions, rest on that corrected potential.", "left_out": "The energies have no zero-point or thermal part, and no spin–orbit coupling. The cell is neutral, and the surface has no defects but those named."}, "known_errors": ["Against 5 measured barriers along steps, r²SCAN+rVV10's median error is 35% (0.27 eV), and against 10 measured Ehrlich–Schwoebel barriers it is 0.15 eV (120% of their mean size), with 0.68 eV the worst. PBEsol's are 39% and 136%, and RPBE's 30% and 98%. Always guessing the median measured value would err by 18% and 0.05 eV (44%), so both miss our marks. It was noticed afterwards that one measured descent probably counts from a trap at the step's brink. Counted so, r²SCAN+rVV10's median error falls to 0.10 eV (85%), which still misses. Real steps have kinks, at which descent can be easier. On flat faces, mostly of metals, r²SCAN+rVV10's barriers have a median error of 26% against 87 measurements, which misses our mark of 20%.", "Against 26 measured adsorption energies of metal atoms, nearly all on metals, r²SCAN+rVV10's median error is 26% (0.53 eV; always guessing the measured median gives 15%), and it binds too strongly in 21. That misses our mark of 10%.", "A harder search from other starts, begun on another potential, was made for 7 random cases of this sort (1 slower one had not ended, and may do worse). It changed none of 27 barriers by over 0.03 eV, and 1 more had a value in only one of the searches. Rearranged structures are only met by chance, and it met one over 0.1 eV below the usual search's lowest in none of those cases.", "In 4 random cases at steps, one more layer with a finer k-mesh and more vacuum changed barriers by a mean of 0.02 eV (4% of their mean size) and at most 0.05 eV, and adsorption energies by a mean of 0.01 eV (1% or less of their mean size) and at most 0.01 eV. It changed one case's Ehrlich–Schwoebel barriers by more, from +0.09 to -0.06 eV by a hop, and from -0.07 to -0.16 by exchange. Wider terraces weren't tried. "], "meanings": "An adsorption energy is from the clean slab and the free atom, and is negative where the atom binds. The terrace's hop runs along the step, between the first and second rows behind the edge's own. A barrier for descending counts from the lowest site at the brink, or from the terrace's if the brink has none. An Ehrlich–Schwoebel barrier is the descent's saddle less that of the terrace's hop. In an exchange the adatom takes the place of an atom of the edge, and pushes it out to the step's foot. Exchange on the terrace and along the foot isn't covered, though on some (100) faces it is the terrace's easier move.", "energies_eV": {"barrier for hopping on the terrace": {"r²SCAN+rVV10": 0.436, "PBEsol": 0.455, "RPBE": 0.336}, "barrier for hopping along the step's foot": {"r²SCAN+rVV10": 0.256, "PBEsol": 0.264, "RPBE": 0.19}, "barrier for descending by a hop": {"r²SCAN+rVV10": 0.701, "PBEsol": 0.712, "RPBE": 0.494}, "Ehrlich–Schwoebel barrier, by a hop": {"r²SCAN+rVV10": 0.339, "PBEsol": 0.314, "RPBE": 0.205}, "barrier for descending by exchange": {"r²SCAN+rVV10": 0.745, "PBEsol": 0.771, "RPBE": 0.692}, "Ehrlich–Schwoebel barrier, by exchange": {"r²SCAN+rVV10": 0.382, "PBEsol": 0.372, "RPBE": 0.403}, "energy at the step's foot, from the terrace": {"r²SCAN+rVV10": -0.407, "PBEsol": -0.391, "RPBE": -0.249}, "adsorption energy at the step's foot": {"r²SCAN+rVV10": -3.237, "PBEsol": -3.153, "RPBE": -2.156}}, "agreement_between_methods": ["The barrier for hopping along the step's foot spans 0.074 eV among these 3 methods, or 31% of their mean size.", "The adsorption energy at the step's foot spans 1.081 eV among these 3 methods, or 38% of their mean size.", "Of descent by a hop and descent by exchange, descent by a hop is lower in r²SCAN+rVV10, PBEsol and RPBE.", "They agree on the sign of each energy that more than one of them gives."], "rates_per_second": {"about": "At 25, 100, 250 and 400 °C, for crossing one copy of that saddle from the site that its barrier counts from, by transition-state theory with no tunnelling or recrossing. Every method takes r²SCAN+rVV10's prefactors, which treat the adatom alone, on a held slab, as a quantum harmonic oscillator. The prefactors haven't been checked against measurements, and an error of 0.1 eV in a barrier changes a rate 49-fold at 25 °C and 5.6-fold at 400 °C.", "hopping on the terrace": {"prefactor": "2.3e12, 2.3e12, 2.3e12, 2.3e12 (from vibrations of 2.4, 2.4 and 3.9 THz at the site, and 2.3 and 4.1 THz across the saddle)", "r²SCAN+rVV10": "1.0e5, 3.0e6, 1.5e8, 1.3e9", "PBEsol": "4.8e4, 1.7e6, 9.7e7, 9.1e8", "RPBE": "4.9e6, 6.8e7, 1.4e9, 7.1e9", "fastest_over_slowest": "1.0e2, 40, 14, 7.8"}, "hopping along the step's foot": {"prefactor": "2.3e12, 2.3e12, 2.3e12, 2.3e12 (from vibrations of 2.1, 3.0 and 3.7 THz at the site, and 2.6 and 4.0 THz across the saddle)", "r²SCAN+rVV10": "1.1e8, 8.1e8, 8.0e9, 2.8e10", "PBEsol": "8.1e7, 6.3e8, 6.7e9, 2.5e10", "RPBE": "1.4e9, 6.3e9, 3.4e10, 8.8e10", "fastest_over_slowest": "18, 10, 5.2, 3.6"}, "descending by a hop": {"prefactor": "2.5e12, 2.5e12, 2.5e12, 2.5e12 (from vibrations of 2.4, 2.4 and 3.9 THz at the site, and 2.3 and 4.0 THz across the saddle)", "r²SCAN+rVV10": "3.5e0, 8.5e2, 4.4e5, 1.4e7", "PBEsol": "2.3e0, 6.0e2, 3.4e5, 1.2e7", "RPBE": "1.1e4, 5.3e5, 4.3e7, 5.0e8", "fastest_over_slowest": "4.8e3, 8.8e2, 1.3e2, 43"}, "descending by exchange": {"prefactor": "2.3e12, 2.3e12, 2.3e12, 2.3e12 (assumed to be that for hopping on the terrace, so these rates may be tenfold off or more)", "r²SCAN+rVV10": "6.0e-1, 2.0e2, 1.6e5, 6.2e6", "PBEsol": "2.2e-1, 9.0e1, 8.7e4, 3.9e6", "RPBE": "4.7e0, 1.1e3, 5.0e5, 1.5e7", "fastest_over_slowest": "22, 12, 5.8, 3.9"}}, "sites_and_saddles_in_r²SCAN+rVV10": {"terrace site": {"nearest_neighbours_A": "2 Cu at 2.57, 2 Cu at 2.58", "distance_beyond_the_edge's_row_A": -3.74, "height_over_the_edge's_row_A": 1.92, "most_displaced_atom_of_the_slab": "Cu, by 0.04 Å", "adatom's_Bader_charge_e": -0.06, "adatom's_Hirshfeld_moment_muB": 0.0, "change_in_the_work_function_eV": -0.23, "atoms_around_the_adatom_A": "Ag 0.00 0.00 0.00; Cu -1.28 -0.97 -2.01; Cu 1.28 -0.97 -2.01; Cu -1.28 1.54 -1.63; Cu 1.28 1.54 -1.63; Cu 0.00 0.57 -3.57"}, "saddle on the terrace": {"energy_over_the_terrace_site_eV": 0.436, "nearest_neighbours_A": "1 Cu at 2.46, 1 Cu at 2.47", "distance_beyond_the_edge's_row_A": -3.74, "height_over_the_edge's_row_A": 2.11, "most_displaced_atom_of_the_slab": "Cu, by 0.06 Å", "adatom's_Bader_charge_e": -0.01, "adatom's_Hirshfeld_moment_muB": 0.0, "change_in_the_work_function_eV": -0.28, "adatom's_rough_share_of_the_motion_along_the_path": 0.96, "atoms_around_the_adatom_A": "Ag 0.00 0.00 0.00; Cu 0.00 -0.96 -2.27; Cu 0.00 1.60 -1.88; Cu -2.50 -0.92 -2.18; Cu 2.50 -0.92 -2.18; Cu 2.50 1.54 -1.81; Cu -2.50 1.54 -1.81; Cu 1.27 0.59 -3.77; Cu -1.27 0.59 -3.77"}, "site at the brink": {"energy_over_the_terrace_site_eV": 0.073, "nearest_neighbours_A": "2 Cu at 2.56, 2 Cu at 2.58", "distance_beyond_the_edge's_row_A": -1.24, "height_over_the_edge's_row_A": 1.88, "most_displaced_atom_of_the_slab": "Cu, by 0.04 Å", "adatom's_Bader_charge_e": -0.06, "adatom's_Hirshfeld_moment_muB": 0.0, "change_in_the_work_function_eV": -0.26, "atoms_around_the_adatom_A": "Ag 0.00 0.00 0.00; Cu -1.28 -0.98 -1.99; Cu 1.28 -0.98 -1.99; Cu 1.27 1.53 -1.65; Cu -1.27 1.53 -1.64; Cu 0.00 0.58 -3.54"}, "saddle of the descent by a hop": {"energy_over_the_terrace_site_eV": 0.775, "nearest_neighbours_A": "2 Cu at 2.47", "distance_beyond_the_edge's_row_A": 0.64, "height_over_the_edge's_row_A": 2.0, "most_displaced_atom_of_the_slab": "Cu, by 0.03 Å", "adatom's_Bader_charge_e": -0.02, "adatom's_Hirshfeld_moment_muB": 0.0, "change_in_the_work_function_eV": -0.33, "adatom's_rough_share_of_the_motion_along_the_path": 0.98, "atoms_around_the_adatom_A": "Ag 0.00 0.00 0.00; Cu -1.29 -0.33 -2.08; Cu 1.29 -0.33 -2.08; Cu 0.00 1.28 -3.46; Cu -1.26 -2.79 -2.40; Cu 1.26 -2.79 -2.40; Cu 0.00 -1.26 -3.95"}, "saddle of the descent by exchange": {"energy_over_the_terrace_site_eV": 0.818, "nearest_neighbours_A": "1 Cu at 2.45, 1 Cu at 2.50, 1 Cu at 2.53, 1 Cu at 2.77", "distance_beyond_the_edge's_row_A": -0.79, "height_over_the_edge's_row_A": 1.39, "most_displaced_atom_of_the_slab": "Cu, by 1.32 Å, with its neighbours 1 Cu at 2.32, 1 Cu at 2.35, 1 Ag at 2.50, 1 Cu at 2.65 Å", "adatom's_Bader_charge_e": -0.08, "adatom's_Hirshfeld_moment_muB": 0.0, "change_in_the_work_function_eV": -0.15, "adatom's_rough_share_of_the_motion_along_the_path": 0.43, "atoms_around_the_adatom_A": "Ag 0.00 0.00 0.00; Cu -0.73 -1.66 -1.64; Cu -0.68 2.25 -0.85; Cu 1.90 1.12 -1.23; Cu 1.82 -1.43 -1.53; Cu 0.58 0.06 -3.04; Cu -3.02 1.06 -1.23; Cu -1.88 0.05 -3.09; Cu 0.65 2.57 -2.76; Cu -3.19 -1.45 -1.59"}, "site at the step's foot": {"energy_over_the_terrace_site_eV": -0.407, "nearest_neighbours_A": "2 Cu at 2.59, 1 Cu at 2.61, 2 Cu at 2.62", "distance_beyond_the_edge's_row_A": 2.58, "height_over_the_edge's_row_A": 0.22, "most_displaced_atom_of_the_slab": "Cu, by 0.04 Å", "adatom's_Bader_charge_e": -0.05, "adatom's_Hirshfeld_moment_muB": 0.0, "change_in_the_work_function_eV": -0.14, "atoms_around_the_adatom_A": "Ag 0.00 0.00 0.00; Cu -1.29 -0.94 -2.04; Cu 1.29 -0.94 -2.04; Cu 0.00 -2.54 -0.60; Cu 1.27 1.55 -1.68; Cu -1.27 1.56 -1.68; Cu 2.51 -2.51 -0.60; Cu -2.52 -2.51 -0.61; Cu 0.00 0.55 -3.63"}, "saddle along the step's foot": {"energy_over_the_terrace_site_eV": -0.151, "nearest_neighbours_A": "1 Cu at 2.46, 1 Cu at 2.61, 2 Cu at 2.69", "distance_beyond_the_edge's_row_A": 2.37, "height_over_the_edge's_row_A": 0.46, "most_displaced_atom_of_the_slab": "Cu, by 0.13 Å", "adatom's_Bader_charge_e": -0.02, "adatom's_Hirshfeld_moment_muB": 0.0, "change_in_the_work_function_eV": -0.17, "adatom's_rough_share_of_the_motion_along_the_path": 0.93, "atoms_around_the_adatom_A": "Ag 0.00 0.00 0.00; Cu -0.01 -0.73 -2.35; Cu 0.00 1.79 -1.90; Cu 1.24 -2.24 -0.80; Cu -1.25 -2.24 -0.80; Cu 2.51 -0.67 -2.21; Cu -2.53 -0.67 -2.21; Cu 2.50 1.79 -1.88; Cu -2.51 1.79 -1.89; Cu 1.26 0.80 -3.84; Cu -1.27 0.80 -3.84; Cu -0.01 -3.22 -2.69"}}, "clean_surface": {"work_function_eV": {"r²SCAN+rVV10": 4.56, "PBEsol": 4.6, "RPBE": 4.28}}, "free_atom": {"moment_muB": {"r²SCAN+rVV10": 1.0, "PBEsol": 1.0, "RPBE": 1.0}}, "run_times": ["r²SCAN+rVV10 relaxation of a bulk metal in the DFT code (1 atoms): 8 s on 8 vCPUs (AMD EPYC).", "r²SCAN+rVV10 relaxation of a clean slab (80 atoms): 394 s on 16 vCPUs (AMD EPYC).", "search for sites and paths on the learned potential PET-MAD-S v1.6.0 (81 atoms): 202 s on 8 vCPUs (Intel Xeon).", "r²SCAN+rVV10 single points that steer the search in the DFT code, 4 runs (81 atoms): 40 to 252 s each on 16 vCPUs (AMD EPYC, Intel Xeon 6975P-C).", "search for sites and paths on the learned potential PET-MAD-S v1.6.0, corrected to the DFT points so far, 2 runs (81 atoms): 350 to 464 s each on 8 vCPUs (AMD EPYC, Intel Xeon).", "r²SCAN+rVV10 points that settle a minimum, and its search for lower states, in the DFT code, 3 runs (81 atoms): 489 to 1,280 s each on 16 vCPUs (AMD EPYC, Intel Xeon).", "r²SCAN+rVV10 points that settle a saddle, and its search for lower states, in the DFT code, 4 runs (81 atoms): 507 to 1,973 s each on 16 vCPUs (AMD EPYC, Intel Xeon).", "r²SCAN+rVV10 single point of a clean slab, with the search for lower states, in the DFT code (80 atoms): 399 s on 16 vCPUs (AMD EPYC).", "r²SCAN+rVV10 states of a free atom in the DFT code (1 atoms): 28 s on 8 vCPUs (AMD EPYC).", "r²SCAN+rVV10 single points for the adatom's vibrations in the DFT code, 6 runs (81 atoms): 269 to 763 s each on 16 vCPUs (Intel Xeon, Intel Xeon 6975P-C, Intel Xeon Platinum 8488C).", "PBEsol relaxation of a bulk metal in the DFT code (1 atoms): 7 s on 8 vCPUs (AMD EPYC).", "PBEsol relaxation of a clean slab, 2 runs (80 atoms): 33 to 232 s each on 16 vCPUs (AMD EPYC).", "PBEsol single point of a clean slab, with the search for lower states, in the DFT code (80 atoms): 256 s on 16 vCPUs (AMD EPYC).", "PBEsol states of a free atom in the DFT code (1 atoms): 9 s on 8 vCPUs (AMD EPYC).", "PBEsol points that settle a minimum, and its search for lower states, in the DFT code, 3 runs (81 atoms): 266 to 315 s each on 16 vCPUs (AMD EPYC, Intel Xeon, Intel Xeon 6975P-C).", "PBEsol points that settle a saddle, and its search for lower states, in the DFT code, 4 runs (81 atoms): 371 to 905 s each on 16 vCPUs (AMD EPYC, Intel Xeon).", "RPBE relaxation of a bulk metal in the DFT code (1 atoms): 6 s on 8 vCPUs (AMD EPYC).", "RPBE relaxation of a clean slab, 2 runs (80 atoms): 34 to 230 s each on 16 vCPUs (AMD EPYC).", "RPBE single point of a clean slab, with the search for lower states, in the DFT code (80 atoms): 323 s on 16 vCPUs (AMD EPYC).", "RPBE states of a free atom in the DFT code (1 atoms): 10 s on 8 vCPUs (AMD EPYC).", "RPBE points that settle a minimum, and its search for lower states, in the DFT code, 3 runs (81 atoms): 346 to 900 s each on 16 vCPUs (AMD EPYC, Intel Xeon).", "RPBE points that settle a saddle, and its search for lower states, in the DFT code, 4 runs (81 atoms): 347 to 984 s each on 16 vCPUs (Intel Xeon, Intel Xeon 6975P-C)."]}